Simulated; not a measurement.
{"formula": "C10H8N2S2", "space_group": "C222_1", "property": "spin–orbit splittings at the band edges", "method": {"name": "r²SCAN with spin–orbit coupling", "program": "dft", "known_error": "In our tests on 11 semiconductors with no atom heavier than tellurium, r²SCAN's split-off energies were typically 5% under the measured ones (in Carrier and Wei, arXiv:cond-mat/0403409), while its gaps are usually too narrow, and its spin splittings have had only one test against measurement (Sakano et al., arXiv:1205.3005)."}, "notes": ["The bands, and so the gap, were made self-consistent with spin–orbit coupling, with no atom moved.", "Coordinates of k are in the reciprocal axes of the conventional cell.", "The remaining notes are on the crystal's structure and ground state.", "In a crystal of molecules, the gap in r²SCAN+rVV10 was typically 35 to 45% narrower than by G₀W₀ in our tests."], "structure": {"cell": {"a": 6.485, "b": 8.425, "c": 17.229}, "sites": [["C", "8c", 0.004, 0.0121, 0.1277], ["C", "8c", 0.0307, 0.1279, 0.4282], ["C", "8c", 0.1205, 0.3999, 0.9189], ["C", "8c", 0.1378, 0.4825, 0.1372], ["C", "8c", 0.1653, 0.0616, 0.6614], ["H", "8c", 0.031, 0.3621, 0.5611], ["H", "8c", 0.0012, 0.4279, 0.1619], ["H", "8c", 0.0989, 0.1863, 0.0438], ["H", "8c", 0.1596, 0.0197, 0.856], ["N", "8c", 0.2184, 0.1734, 0.4512], ["S", "8c", 0.1501, 0.2124, 0.7331]], "relaxed_in": "r²SCAN+rVV10", "starting_structure": "a measured one from the Crystallography Open Database"}, "values": {"r²SCAN_gap_without_the_coupling_eV": 3.71, "r²SCAN_gap_with_the_coupling_eV": 3.7, "valence_top_at": "zone-boundary point k = (0, 1, 0.5)", "conduction_bottom_at": "zone-boundary point k = (0.5, 0.5, 0)", "valence_spin_splitting_meV": 0, "conduction_spin_splitting_meV": 0, "conduction_spin_splitting_coefficient_α_eV_Å": "under 0.05"}, "ground_state": {"method": "r²SCAN+rVV10", "program": "dft", "energy_above_hull_meV_per_atom": 246, "magnetic_order": "none"}, "notes_on_the_results": {"notes": ["Without the coupling, neither edge is a threefold level that lies clear of the other bands, so no split-off energy is given.", "Spins at the valence edge: the band's two branches lie within 1 meV of each other. At the zone-boundary point k = (0, 1, 0.5) the level is fourfold, or nearly, so no one linear coefficient describes it.", "Spins at the conduction edge: the band's two branches lie within 1 meV of each other. Near the zone-boundary point k = (0.5, 0.5, 0) they have no splitting that is linear in k, or one with a coefficient under 0.05 eV Å."]}, "run_times": {"this_property": ["r²SCAN single point (44 atoms, 24 k-points): 19 s on 4 vCPUs (AMD EPYC).", "r²SCAN single point (44 atoms, 96 k-points): 17 s on 16 vCPUs (AMD EPYC).", "r²SCAN single point with band energies, 2 runs (44 atoms, 24 k-points): 15 s (bands at 29 k-points) and 18 s (bands at 41 k-points) on 16 vCPUs (AMD EPYC).", "r²SCAN+SOC single point with band energies (44 atoms, 24 k-points, with a search for the band edges over many further k-points): 75 s on 16 vCPUs (AMD EPYC).", "Together these used 35 vCPU-minutes."]}}